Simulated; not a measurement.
{"material": "amorphous C₅₆H₄₄ at 2.476 g/cm³", "family": "covalent amorphous films", "design": {"base": "C", "second": "H", "second_percent": 44, "third": null, "third_percent": 0, "fourth": null, "fourth_percent": 0, "packing": 103}, "nominal_atomic_percent": {"C": 56.0, "H": 44.0}, "method": "One cell of this glass, which learned potentials quenched from the melt and DFT then relaxed. One cell's values scatter about the glass's. Springs hindered gas molecules from forming while it was hot, and where there is Si they also hinder any O from bonding to C or H. The density is an input. So fast a quench leaves far more dangling bonds than a real film has, and the composition may really crystallise or unmix. VASP then calculated the cells in r²SCAN+rVV10 at one k-point, without spin. A learned potential proposes how the ions follow a strain or a field, and directions in which it slides are pinned. That can leave one cell's modulus a fifth too high. The moduli are Voigt's averages, an upper bound. Neighbours are counted within 0.4 Å of the sum of their covalent radii but not across four-membered rings, and their means are over the atoms other than hydrogen. The mean bond length averages each kind of bond's median, and leaves out bonds to hydrogen. The formation energy is from the elements' crystals and molecules, with no correction. The electrons' responses are plain r²SCAN's. The spectrum is of independent electrons on a finer mesh, with the empty bands raised by HSE06's shift. The index is at 633 nm, from ε∞ in a finite field, with that spectrum's dispersion.", "check_against_measurements": {"summary": "Against measurements on deposited films, at their measured densities, this method's mean error, and its root-mean-square error in a change, were: Young's modulus 15% high and 31% (9 cases, and 4 with no value); index 31% high and 76% (10 cases, and 7 with no value); dielectric constant κ 4% low and 23% (13 cases, and 1 with no value). Over amorphous materials of all sorts, they were 1% high and 2% for 50 bond lengths, and 1% high and 13% for 53 coordination numbers. The index did no better than predicting no change. No formation energy or thermal conductivity was compared.", "properties": {"Young's modulus": {"bar": "missed, with an error in a change of 31%, against a bar of 22% and 143% for predicting no change", "least_change_taken_as_resolved": "37%"}, "dielectric constant κ": {"bar": "missed, with an error in a change of 23%, against a bar of 15% and 40% for predicting no change", "least_change_taken_as_resolved": "27%"}, "mean bond length": {"bar": "missed, with an error in a change of 2.7% among films, against a bar of 2% and 22% for predicting no change", "least_change_taken_as_resolved": "4%"}, "mean coordination number": {"bar": "missed, with an error in a change of 13% (15% among films), against a bar of 10% and 69% for predicting no change", "least_change_taken_as_resolved": "17%"}}, "failed": {"refractive index": "an error in a change of 76%, against a bar of 3.5% and 18% for predicting no change"}}, "atoms_in_the_cell": {"C": 81, "H": 64}, "density_g_per_cm3": 2.476, "youngs_modulus_gpa": 393.233, "mean_coordination": 3.889, "mean_bond_length_angstrom": 1.501, "formation_energy_ev_per_atom": 0.223, "pressure_gpa": 31.237, "bulk_modulus_gpa": 263.966, "shear_modulus_gpa": 157.078, "hse06_gap_between_levels_at_gamma_ev": 0.504, "failures": ["It gave no response to a field. Its gap in r²SCAN is under 0.25 eV, which is too narrow for a finite field."], "structure_from_the_learned_potential": {"cubic_cell_side_angstrom": 8.861, "positions_angstrom": {"C": [[6.044, 7.79, 7.844], [7.391, 1.602, 4.917], [7.086, 3.688, 6.162], [1.26, 8.811, 8.544], [1.689, 4.583, 2.472], [3.458, 6.694, 7.7], [6.28, 8.693, 3.792], [7.505, 1.623, 2.086], [4.113, 6.622, 5.418], [4.496, 3.356, 1.649], [4.307, 2.954, 3.149], [0.425, 2.651, 4.089], [6.542, 2.559, 4.095], [3.144, 2.353, 7.199], [6.29, 1.629, 6.983], [8.181, 3.629, 8.741], [6.638, 3.86, 8.833], [0.347, 4.053, 1.991], [7.841, 8.121, 0.576], [7.444, 8.318, 2.988], [0.421, 6.376, 5.515], [3.049, 0.676, 1.391], [8.383, 0.738, 2.896], [2.707, 8.66, 0.148], [5.592, 0.66, 6.04], [5.455, 4.771, 4.509], [5.377, 0.729, 2.947], [5.758, 1.407, 0.48], [4.503, 1.416, 5.181], [3.972, 2.605, 5.981], [1.225, 5.646, 3.451], [6.332, 4.3, 7.357], [6.761, 1.142, 8.281], [6.281, 0.852, 1.734], [0.921, 6.48, 6.743], [6.694, 0.26, 5.122], [2.587, 6.542, 1.191], [8.275, 8.497, 7.011], [3.289, 3.651, 5.21], [0.751, 0.367, 2.139], [4.943, 5.556, 0.546], [5.05, 8.47, 6.952], [7.212, 2.853, 2.797], [3.92, 7.601, 6.542], [1.357, 2.243, 0.576], [8.728, 7.552, 4.87], [6.373, 5.19, 0.661], [1.77, 1.394, 1.781], [7.438, 2.268, 6.269], [0.409, 5.18, 4.695], [1.681, 2.06, 7.011], [1.06, 1.409, 8.22], [0.583, 7.699, 7.554], [4.29, 7.229, 4.094], [8.671, 1.346, 4.22], [0.421, 8.466, 0.889], [4.021, 0.044, 2.445], [2.676, 5.099, 1.422], [7.639, 8.083, 5.734], [5.488, 2.906, 0.505], [3.457, 8.382, 3.727], [1.104, 5.208, 7.522], [0.254, 3.188, 0.816], [2.967, 7.239, 0.124], [7.941, 4.62, 4.094], [6.676, 3.937, 4.766], [4.178, 4.821, 1.574], [6.855, 8.306, 1.64], [5.17, 1.948, 3.84], [4.317, 5.486, 8.019], [8.353, 7.326, 3.485], [5.232, 5.69, 5.679], [7.263, 8.616, 8.144], [0.264, 6.542, 2.776], [8.465, 3.541, 3.204], [2.848, 8.522, 6.019], [5.245, 5.095, 7.005], [4.15, 4.122, 4.102], [3.315, 0.508, 4.857], [7.648, 4.835, 6.813], [8.594, 4.774, 7.896]], "H": [[2.187, 3.8, 3.005], [4.858, 0.884, 0.215], [8.345, 5.628, 8.54], [4.293, 6.535, 3.272], [5.579, 2.379, 7.234], [1.986, 2.045, 2.595], [2.05, 7.914, 5.641], [5.446, 7.657, 4.023], [0.17, 7.083, 8.335], [0.433, 3.019, 5.098], [4.392, 8.032, 1.912], [1.289, 8.564, 2.798], [7.507, 5.396, 3.49], [4.886, 6.59, 0.848], [3.613, 1.647, 7.859], [0.072, 6.405, 1.742], [3.602, 2.931, 1.217], [3.613, 1.465, 0.944], [3.165, 6.077, 5.383], [2.443, 0.241, 6.802], [0.948, 4.432, 5.234], [1.449, 2.575, 3.807], [2.433, 4.549, 0.522], [4.558, 5.286, 2.458], [3.337, 2.477, 3.141], [4.79, 3.041, 8.55], [6.092, 7.537, 1.609], [2.326, 7.125, 2.05], [5.738, 5.425, 3.686], [4.844, 3.146, 6.3], [6.663, 5.211, 1.713], [0.008, 1.54, 8.116], [2.454, 7.976, 3.589], [3.566, 4.908, 3.662], [8.705, 0.583, 6.759], [5.519, 7.663, 8.772], [1.146, 2.992, 6.899], [2.344, 3.328, 4.823], [7.574, 5.752, 6.272], [2.495, 1.169, 4.573], [3.174, 3.289, 7.752], [8.366, 2.143, 6.784], [6.608, 3.546, 2.241], [1.603, 5.43, 8.438], [0.858, 7.5, 1.054], [0.693, 8.252, 4.832], [6.933, 5.956, 0.172], [7.006, 7.239, 5.914], [3.296, 0.211, 8.224], [2.615, 6.285, 7.175], [4.561, 0.264, 7.658], [1.47, 1.514, 6.108], [2.081, 6.188, 3.844], [6.112, 6.325, 5.605], [8.603, 4.885, 1.692], [7.868, 7.041, 0.478], [8.08, 1.87, 1.191], [6.333, 6.801, 7.516], [1.691, 4.497, 6.968], [2.227, 2.865, 0.371], [3.586, 4.672, 8.116], [3.064, 4.461, 5.895], [7.571, 1.812, 8.522], [0.478, 0.774, 4.835]]}}, "structure_relaxed_by_dft": {"cubic_cell_side_angstrom": 8.861, "positions_angstrom": {"C": [[6.06, 7.781, 7.831], [7.393, 1.599, 4.914], [7.079, 3.696, 6.169], [1.274, 8.816, 8.537], [1.666, 4.569, 2.478], [3.455, 6.704, 7.714], [6.283, 8.66, 3.791], [7.498, 1.629, 2.074], [4.07, 6.595, 5.425], [4.483, 3.37, 1.652], [4.298, 2.943, 3.149], [0.429, 2.647, 4.109], [6.531, 2.556, 4.094], [3.168, 2.358, 7.19], [6.282, 1.625, 6.974], [8.202, 3.599, 8.72], [6.655, 3.912, 0.012], [0.308, 4.028, 2.02], [7.847, 8.121, 0.564], [7.474, 8.331, 2.975], [0.429, 6.376, 5.506], [3.057, 0.696, 1.404], [8.386, 0.744, 2.889], [2.724, 8.673, 0.164], [5.594, 0.655, 6.025], [5.427, 4.761, 4.511], [5.375, 0.717, 2.945], [5.752, 1.415, 0.475], [4.505, 1.41, 5.168], [3.984, 2.595, 5.964], [1.223, 5.627, 3.464], [6.36, 4.338, 7.392], [6.761, 1.144, 8.275], [6.271, 0.85, 1.728], [0.942, 6.481, 6.726], [6.704, 0.261, 5.113], [2.557, 6.547, 1.201], [8.281, 8.497, 7.002], [3.277, 3.636, 5.208], [0.758, 0.405, 2.124], [4.934, 5.586, 0.566], [5.058, 8.459, 6.941], [7.209, 2.85, 2.802], [3.918, 7.594, 6.54], [1.417, 2.295, 0.539], [8.751, 7.554, 4.858], [6.365, 5.221, 0.704], [1.779, 1.435, 1.763], [7.438, 2.275, 6.264], [0.39, 5.171, 4.7], [1.701, 2.064, 6.99], [1.087, 1.422, 8.2], [0.59, 7.692, 7.548], [4.238, 7.197, 4.098], [8.672, 1.345, 4.221], [0.431, 8.489, 0.877], [4.015, 0.04, 2.459], [2.661, 5.101, 1.435], [7.646, 8.085, 5.72], [5.489, 2.924, 0.515], [3.43, 8.371, 3.733], [1.143, 5.189, 7.482], [0.298, 3.233, 0.799], [2.969, 7.249, 0.143], [7.926, 4.615, 4.103], [6.652, 3.93, 4.772], [4.17, 4.841, 1.596], [6.862, 8.306, 1.637], [5.169, 1.936, 3.832], [4.3, 5.482, 8.043], [8.389, 7.341, 3.465], [5.205, 5.677, 5.678], [7.266, 8.619, 8.139], [0.296, 6.539, 2.766], [8.456, 3.529, 3.232], [2.856, 8.533, 6.029], [5.227, 5.081, 7.016], [4.128, 4.105, 4.096], [3.308, 0.507, 4.857], [7.645, 4.849, 6.809], [8.637, 4.717, 7.842]], "H": [[2.169, 3.78, 3.002], [4.852, 0.895, 0.201], [8.41, 5.538, 8.557], [4.196, 6.502, 3.276], [5.578, 2.373, 7.234], [1.984, 2.092, 2.574], [2.037, 7.933, 5.68], [5.423, 7.625, 4.002], [0.179, 7.065, 8.32], [0.444, 3.002, 5.122], [4.366, 8.023, 1.921], [1.288, 8.584, 2.781], [7.498, 5.39, 3.486], [4.848, 6.616, 0.874], [3.633, 1.664, 7.868], [0.094, 6.367, 1.734], [3.588, 2.95, 1.227], [3.639, 1.473, 0.964], [3.115, 6.055, 5.441], [2.481, 0.265, 6.819], [0.934, 4.426, 5.244], [1.45, 2.57, 3.816], [2.425, 4.545, 0.54], [4.56, 5.309, 2.476], [3.339, 2.444, 3.144], [4.811, 3.086, 8.549], [6.107, 7.527, 1.618], [2.317, 7.133, 2.069], [5.707, 5.415, 3.68], [4.844, 3.162, 6.278], [6.63, 5.241, 1.764], [0.035, 1.555, 8.106], [2.403, 8.022, 3.597], [3.549, 4.891, 3.649], [8.698, 0.586, 6.744], [5.528, 7.641, 8.758], [1.172, 3.002, 6.868], [2.326, 3.309, 4.841], [7.555, 5.772, 6.289], [2.483, 1.17, 4.577], [3.198, 3.302, 7.724], [8.361, 2.173, 6.792], [6.619, 3.561, 2.25], [1.634, 5.401, 8.41], [0.863, 7.527, 1.079], [0.729, 8.243, 4.838], [6.95, 5.982, 0.226], [7.001, 7.239, 5.882], [3.315, 0.22, 8.242], [2.598, 6.306, 7.21], [4.568, 0.242, 7.649], [1.496, 1.517, 6.084], [2.095, 6.152, 3.858], [6.077, 6.328, 5.598], [8.568, 4.876, 1.726], [7.882, 7.044, 0.478], [8.037, 1.863, 1.165], [6.355, 6.796, 7.501], [1.754, 4.508, 6.914], [2.33, 2.842, 0.325], [3.559, 4.684, 8.153], [3.082, 4.443, 5.901], [7.559, 1.838, 8.508], [0.47, 0.762, 4.835]]}}, "run_times": ["melt and quenches on learned NEPs in LAMMPS, and an anneal on PET-MAD-S 1.6, 6 runs (145 to 146 atoms): 8,382 to 11,953 s each on 4 vCPUs (AMD EPYC).", "r²SCAN+rVV10 relaxation in VASP, 6 runs (145 to 146 atoms): 298 to 748 s each on 16 vCPUs (AMD EPYC, Intel Xeon).", "r²SCAN response to a field in VASP, 2 runs (145 to 146 atoms): 706 to 1,616 s each on 16 vCPUs (AMD EPYC).", "r²SCAN+rVV10 force constants in VASP, 2 runs (145 to 146 atoms): 509 to 1,558 s each on 16 vCPUs (AMD EPYC, Intel Xeon).", "r²SCAN+rVV10 elastic constants in VASP, 6 runs (145 to 146 atoms): 541 to 1,722 s each on 16 vCPUs (AMD EPYC, Intel Xeon).", "HSE06 levels in VASP, 4 runs (145 to 146 atoms): 70 to 823 s each on 16 vCPUs (AMD EPYC).", "r²SCAN optical spectrum in VASP, 4 runs (145 to 146 atoms): 445 to 748 s each on 16 vCPUs (AMD EPYC, Intel Xeon).", "r²SCAN response to a field in VASP, with no result, 2 runs: 76 to 250 s each on 16 vCPUs (AMD EPYC)."]}